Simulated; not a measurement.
{"formula": "NiIr5Ga4", "space_group": "P4/mmm", "property": "magnetic ground state among collinear orders", "method": {"name": "r²SCAN", "program": "dft", "known_error": "On metals of V to Ni other than oxides and halides in our tests, it told rightly whether a magnet has a net moment or is an antiferromagnet in 82 of 96, made strong magnets' net moments 14% too large on average, and gave moments to 13 of 22 that have no magnetic order. Its competing phases and elements may have used any of our builds. Put on one zero, their energies agreed within 0.13 meV per atom in nine of ten, but about one magnetic run in fifty ended in another state."}, "notes": ["The moments are spins alone, and a site's is that within a sphere whose radius is about 0.4 of its atom's shortest bond.", "A label such as Ir2 counts that element's sites, in the structure's order.", "The values with spin–orbit coupling rest on a further run, with no atom moved and the spins started along c. All the others leave it out.", "Moments that are too large can reverse the polarisation's sign, as they do in iron.", "In our tests r²SCAN made most magnetic metals' net moments too large, a few by over half. A weak moment can be several times too large, and even a large one may not be real."], "caution": "Some of these results are doubtful; see the notes after them.", "values": {"magnetic_order": "ferromagnetic", "kind_of_order_is_decided_in_this_method": false, "net_moment_μB_per_formula_unit": 1.69, "magnetisation_T": 0.14, "site_moments_μB": {"Ni": 1.05, "Ir2": 0.33}, "spin_polarisation_at_fermi_level_percent": -41, "with_spin_orbit": {"sizes_of_spin_moments_μB": {"Ni": 1.04, "Ir": {"from": 0.0, "to": 0.33}}, "net_spin_moment_μB_per_formula_unit": 1.66}, "without_it_on_the_same_k_points": {"sizes_of_spin_moments_μB": {"Ni": 1.07, "Ir": {"from": 0.0, "to": 0.33}}, "net_spin_moment_μB_per_formula_unit": 1.69}, "list_of_orders": [{"order": "parallel spins", "energy_meV_per_magnetic_atom": 0}, {"order": "spins opposed in none of the Ni–Ni pairs at 3.02 Å and all at 14.92 Å", "energy_meV_per_magnetic_atom": 7.0}, {"order": "spins opposed in all of the Ni–Ni pairs at 3.02 Å and all at 14.92 Å", "energy_meV_per_magnetic_atom": 36}, {"order": "spins opposed in all of the Ni–Ni pairs at 3.02 Å and half at 14.92 Å", "energy_meV_per_magnetic_atom": 36}]}, "structure": {"cell": {"a": 3.018, "c": 14.917}, "sites": [["Ni", "1a", 0, 0, 0], ["Ir", "1d", 0.5, 0.5, 0.5], ["Ir", "2h", 0.5, 0.5, 0.0968], ["Ir", "2h", 0.5, 0.5, 0.2986], ["Ga", "2g", 0, 0, 0.1925], ["Ga", "2g", 0, 0, 0.3978]], "relaxed_in": "r²SCAN", "starting_structure": "a calculated one from the Alexandria database"}, "ground_state": {"method": "r²SCAN", "program": "dft", "energy_above_hull_meV_per_atom": 30}, "notes_on_the_results": {"notes": ["By their coarse meshes of k-points, the list's energies can be several meV off.", "The polarisation is averaged over about 0.1 eV, and is negative since it favours the minority spin.", "The magnetic order is undecided, since the lowest states are too close to rank with confidence. One of them has opposed spins and no net moment, and the values are for another.", "This is the lowest state found from ten collinear starts. The list's distances and energies, per Ni, are from rougher runs with fewer k-points, on the structure relaxed from parallel spins. With the full k-points, and relaxed only where that promised a gain, the best other state lies 1.4 meV per Ni higher. The list leaves out further states, from +40 up."]}}